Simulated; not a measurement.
{"formula": "Cu7V6O19", "space_group": "P-1", "property": "band gap and magnetic moments under pressure", "method": {"name": "r²SCAN+U (U = 1 eV on V), from cells of slightly less and more volume with the shape and atoms relaxed, at 0 K", "program": "dft", "known_error": "In our tests of r²SCAN on nine mostly stiff crystals without moments, the gap's dE/d ln V was on average 1.0 eV from the measured one and its dE/dP 7 meV per GPa, though a soft crystal's error per GPa can be many times that, and those tests say nothing of a magnet's slopes."}, "notes": ["The remaining notes are on the crystal's structure and ground state.", "r²SCAN binds monovalent Cu in oxides too weakly against divalent Cu and the metal, by about 0.1 eV for each Cu atom in our test against measurement. So it makes Cu₂O unstable against CuO and Cu, though the real one is stable.", "r²SCAN+U can choose the wrong magnetic order, or give one to a crystal that really has none."], "caution": "Some of these results are doubtful; see the notes after them.", "values": {"gap_slope_with_pressure_meV_per_GPa": -2.0, "gap_slope_with_log_volume_eV": 0.31, "least_direct_gap_slope_with_log_volume_eV": 0.07, "log_moment_slope_with_log_volume": null, "hydrostatic_bulk_modulus_GPa": 151}, "structure": {"cell": {"a": 7.716, "b": 7.744, "c": 12.142, "alpha": 92.61, "beta": 92.71, "gamma": 111.29}, "sites": [["Cu", "1a", 0, 0, 0], ["Cu", "1h", 0.5, 0.5, 0.5], ["Cu", "2i", 0.035, 0.3616, 0.8362], ["Cu", "2i", 0.0774, 0.2804, 0.5888], ["Cu", "2i", 0.2384, 0.7638, 0.5635], ["Cu", "2i", 0.2434, 0.7332, 0.9344], ["Cu", "2i", 0.4211, 0.229, 0.9084], ["Cu", "2i", 0.4632, 0.1568, 0.666], ["V", "2i", 0.045, 0.9375, 0.7576], ["V", "2i", 0.1782, 0.4602, 0.3431], ["V", "2i", 0.2201, 0.3811, 0.0963], ["V", "2i", 0.2901, 0.1089, 0.4033], ["V", "2i", 0.3257, 0.0262, 0.1576], ["V", "2i", 0.446, 0.5818, 0.7402], ["O", "2i", 0.0363, 0.8131, 0.8932], ["O", "2i", 0.0445, 0.9757, 0.3689], ["O", "2i", 0.0545, 0.7406, 0.6727], ["O", "2i", 0.0665, 0.9104, 0.1593], ["O", "2i", 0.1269, 0.6164, 0.4225], ["O", "2i", 0.1448, 0.5224, 0.2039], ["O", "2i", 0.1757, 0.4711, 0.9795], ["O", "2i", 0.2238, 0.4327, 0.7242], ["O", "2i", 0.2412, 0.321, 0.4656], ["O", "2i", 0.2535, 0.2447, 0.2503], ["O", "2i", 0.264, 0.1697, 0.0345], ["O", "2i", 0.2687, 0.0817, 0.7737], ["O", "2i", 0.3296, 0.0263, 0.5233], ["O", "2i", 0.3619, 0.9648, 0.2975], ["O", "2i", 0.3745, 0.8708, 0.0767], ["O", "2i", 0.4395, 0.7725, 0.8303], ["O", "2i", 0.4441, 0.5759, 0.3502], ["O", "2i", 0.4571, 0.7072, 0.6125], ["O", "2i", 0.4619, 0.5152, 0.1348]], "relaxed_in": "r²SCAN+U (U = 1 eV on V)", "starting_structure": "a calculated one from the Open Quantum Materials Database"}, "ground_state": {"method": "r²SCAN+U", "program": "dft", "energy_above_hull_meV_per_atom": 6, "band_gap_eV": 0.46, "magnetic_order": "ferrimagnetic", "kind_of_order_is_decided_in_this_method": false}, "notes_on_the_results": {"notes": ["With 2% less and more volume (steps of 0.02 in ln V), and the shape and atoms relaxed, in the same magnetic order, the pressure changes by +3.14 and −2.89 GPa, which is a bulk modulus of 151 GPa. Each 1% of volume changes a by 0.36%, b by 0.35% and c by 0.31%, and the angles too.", "The r²SCAN+U gap changes by −5 meV when squeezed and by +7 meV when stretched, so dE/d ln V is 0.31 eV and dE/dP is −2.0 meV per GPa.", "The least direct gap changes by −2 meV when squeezed and by +1 meV when stretched, so its dE/d ln V is 0.07 eV and its dE/dP is −0.4 meV per GPa.", "The moments are too weak for a slope, at 0.038 μB per atom. From the squeezed cell to the stretched one, the integral of the spin density's size is 0.038, 0.038 and 0.039 μB per atom.", "A slope of under 1 eV in the volume is within the method's error, so even its sign is unsure.", "The remaining notes are on the crystal's structure and ground state.", "The crystal's relaxation began in space group R-3 with 32 atoms in the primitive cell, and didn't keep that symmetry.", "The magnetic order is undecided, since the states that were compared may fill their orbitals differently. Its opposed Cu moments are equal, as in an antiferromagnet, and it counts as ferrimagnetic only because no symmetry relates their sites.", "Against the structure on which the magnetic orders were first compared, the lowest one's relaxation shifts atoms by up to 0.13 Å.", "The crystal has moments on Cu, which has no U, and in our tests on such compounds the gap in r²SCAN+U was typically a third of HSE06's."]}, "run_times": {"this_property": ["r²SCAN+U relaxation in a fixed cell, 9 runs (64 atoms, 75 k-points, spin-polarised): from 5.4 min (4 steps) to 11 min (7 steps) on 16 vCPUs (AMD EPYC), summing to 77 min.", "r²SCAN+U single point with band energies, 3 runs (64 atoms, 75 k-points, bands at 42 k-points, spin-polarised): 2.2 to 2.4 min each on 16 vCPUs (AMD EPYC), summing to 7.0 min.", "Together these used 22 vCPU-hours."]}}